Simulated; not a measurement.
{"formula": "YbSi", "space_group": "Cmcm", "property": "plasma frequency and Fermi velocity", "method": {"name": "r²SCAN", "program": "The DFT code and BoltzTraP2 26.3.1", "known_error": "In our tests on 28 metals, its plasma frequencies missed the measured ones by 13% in the median and were mostly too high, most of all in the magnets Fe and FeSn, at 1.7 and 2.6 times the measured."}, "notes": ["BoltzTraP2 interpolated the bands from 385 irreducible k-points. The sums over the Fermi surface are at 300 K, without spin–orbit coupling. The plasma frequency is Drude's, unscreened. All electrons are taken to have one mean free path λ, which isn't calculated. Correlations that make electrons heavier are left out.", "The remaining notes are on the crystal's structure and ground state.", "r²SCAN binds trivalent Yb too weakly, by about 0.6 eV for each Yb atom beyond its usual error, and divalent YbCl₂ by 0.4, in our tests against measurement. It also puts Yb's filled 4f levels too high, which narrows the gap of a compound of divalent Yb or closes it."], "caution": "The crystal's structure or ground state is in some doubt; see the notes after the results.", "values": {"plasma_frequency_eV": 2.71, "rms_fermi_velocity_1e5_m_per_s": 2.55, "resistivity_times_mean_free_path_1e-16_ohm_m2": 18.6, "lowest_plasma_frequency_eV": 2.28, "highest_plasma_frequency_eV": 3.35, "resistivity_times_mean_free_path_along_best_axis_1e-16_ohm_m2": 13.6, "resistivity_times_mean_free_path_along_worst_axis_1e-16_ohm_m2": 23.1}, "structure": {"cell": {"a": 4.34, "b": 10.483, "c": 3.829}, "sites": [["Yb", "4c", 0, 0.1401, 0.25], ["Si", "4c", 0, 0.4281, 0.25]], "relaxed_in": "r²SCAN", "starting_structure": "a calculated one from the Materials Project"}, "ground_state": {"method": "r²SCAN", "program": "dft", "energy_above_hull_meV_per_atom": 0, "magnetic_order": "none"}, "notes_on_the_results": {"notes": ["The plasma frequency is 3.35 eV along c, 2.36 along b and 2.28 along a, with a root mean square of 2.71.", "The resistivity times λ is 13.6 × 10⁻¹⁶ Ω m² along c, 22.7 along b and 23.1 along a, with a harmonic mean of 18.6.", "The remaining notes are on the crystal's structure and ground state.", "Only estimates put some other structures of this formula higher, so one may still be lower. They rest partly on a stored DFT result in the DFT code's r²SCAN+rVV10, shifted by a fit to the scale of the DFT code's r²SCAN, and partly on a structure that a learned potential relaxed, and DFT didn't.", "Spin–orbit coupling takes the ground state's density of states at the Fermi level from 0.99 to 3.58 per eV per atom. So large a change may come from a sharp peak, and is then unreliable."]}, "run_times": {"this_property": ["r²SCAN single point with band energies, 3 runs (4 atoms, 480 k-points): from 11 s (bands at 161 k-points) to 18 s (bands at 385 k-points) on 4 vCPUs (AMD EPYC), summing to 45 s.", "BoltzTraP2, band interpolation and Boltzmann transport, 2 runs (4 atoms, 16 bands): 8 s (385 irreducible k-points) and 11 s (161 irreducible k-points) on 4 vCPUs (AMD EPYC).", "Together these used 4.3 vCPU-minutes."]}}